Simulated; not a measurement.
{"formula": "EuSc2O4", "space_group": "Fd-3m", "property": "refractive index and optical absorption", "method": {"name": "r²SCAN by independent particles, moved to HSE06's gap, without excitons, local fields, phonons or spin–orbit coupling", "program": "dft", "known_error": "We have no test on magnets, and in our tests on 54 other crystals with direct gaps over 1.2 eV, it missed the refractive index measured below the gap by 3% on average."}, "notes": ["The onsets share the error of HSE06's gap. In our tests on three rock-salt chalcogenides of divalent europium, HSE06's gap was 1 to 1.5 eV narrower than the measured one, and we have no test on its other compounds.", "The remaining notes are on the crystal's structure and ground state.", "r²SCAN can make the volume of a compound of divalent Eu 5% too small.", "r²SCAN puts europium's filled 4f states too high, so the real gap may be much wider than r²SCAN's.", "r²SCAN can choose the wrong magnetic order, or give one to a crystal that really has none."], "caution": "Some of these results are doubtful; see the notes after them.", "structure": {"origin_choice": 2, "cell": {"a": 9.21}, "sites": [["Eu", "8a", 0.125, 0.125, 0.125], ["Sc", "16d", 0.5, 0.5, 0.5], ["O", "32e", 0.2689, 0.2689, 0.2689]], "relaxed_in": "r²SCAN", "starting_structure": "a calculated one from the Open Quantum Materials Database"}, "values": {"refractive_index_at_long_wavelengths": 2.18, "electronic_permittivity": 4.75, "refractive_index_at_589_nm": 2.4, "abbe_number": null, "onset_of_direct_absorption_at_1_per_μm_eV": 1.82, "onset_above_band_gap_eV": 0.16, "onset_of_direct_absorption_at_10_per_μm_eV": 2.67, "direct_absorption_at_589_nm_per_μm": 6.7, "efficiency_of_an_ideal_solar_cell_0.5_μm_thick_by_direct_absorption_percent": 23.7}, "ground_state": {"method": "r²SCAN", "program": "dft", "energy_above_hull_meV_per_atom": 45, "magnetic_order": "antiferromagnetic"}, "notes_on_the_results": {"notes": ["Every transition is moved up by 1.55 eV, which makes the least direct gap 1.82 eV, as in HSE06. The band gap in HSE06 is 1.66 eV, and without phonons nothing is absorbed between the two.", "The transition across r²SCAN's least direct gap, at Γ, is weak: its Kane energy 2|p|²/m is 0.02 eV, as a mean over polarisations. Several states lie at each end, and the Kane energy is summed over those at one end. No transition at that point up to 3.0 eV higher has a mean Kane energy of 1 eV.", "Up to 9 eV, the mean ε₂, smoothed by 0.1 eV, has peaks of 5.2 at 3.0 eV, 1.2 at 5.1 eV and 5.8 at 8.3 eV.", "Light of 589 nm lies above the direct gap, so the index there is the real part of a complex one, which we haven't tested and which can change fast with the wavelength. The index doesn't rise from 656 nm to 486, where it is 2.53 and 2.43, so it has no Abbe number.", "Sunlight (AM1.5G) offers 23.8 mA/cm² above the band gap of 1.66 eV, of which a film 500 nm thick on a mirror, with no reflection at its front, absorbs 19.0 by direct transitions. With only the radiative loss of a perfect absorber with that gap, a film's efficiency would be 23.7%. That is as uncertain as the absorption near the edge.", "The shift exceeds the gap that it corrects, so the strength of the absorption near the edge is uncertain. Where that absorption is strong, the index is uncertain too, even at long wavelengths. In a magnet one shift for all transitions is crude, and those within an ion's own shell, which colour many such crystals, are missing. r²SCAN misplaces the f levels of Eu, so the transitions from or to them are unreliable.", "The remaining notes are on the crystal's structure and ground state.", "The crystal lies 45 meV per atom above another structure of this formula, one built by analogy with a form of EuY₂O₄, in space group Pnma."]}, "run_times": {"this_property": ["HSE06 single point with band energies (14 atoms, 4×4×4 k-mesh, bands at 1 k-point, spin-polarised): 37 s on 16 vCPUs (AMD EPYC).", "r²SCAN single point with independent-particle optics (14 atoms, 6×6×6 k-mesh, 150 bands, k·p interpolation between the k-points, spin-polarised): 83 s on 4 vCPUs (Intel Xeon).", "r²SCAN single point with independent-particle optics (14 atoms, 6×6×6 k-mesh, 1 k-point for the optics, 61 empty bands, spin-polarised): 43 s on 4 vCPUs (AMD EPYC).", "Together these used 18 vCPU-minutes."]}}